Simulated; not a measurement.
{"formula": "Ba2CoWO6", "space_group": "Fm-3m", "property": "quasiparticle band gap", "method": {"name": "G₀W₀ from r²SCAN, without phonons or spin–orbit coupling, but for the values that name the coupling", "program": "VASP 6.6.1", "known_error": "In our tests on 16 magnetic insulators of 3d metals, G₀W₀ from r²SCAN missed the measured gap, mostly an optical one, by 0.35 eV on average and by 1.1 at worst, and was usually too narrow."}, "notes": ["The d orbitals of Co are filled as in the ground state, but neither r²SCAN nor G₀W₀ has a U.", "Whether the gap is direct is judged in the zone of the magnetic cell, which is twice as large as the crystal's primitive cell and folds its bands.", "VASP gives the quasiparticle levels, in the ground state's magnetic order, and our own scripts extrapolate them in k-points and basis and interpolate them between k-points.", "The remaining notes are on the crystal's structure and ground state.", "r²SCAN+U can choose the wrong magnetic order, or give one to a crystal that really has none."], "structure": {"cell": {"a": 8.126}, "sites": [["Ba", "8c", 0.25, 0.25, 0.25], ["Co", "4a", 0, 0, 0], ["W", "4b", 0.5, 0.5, 0.5], ["O", "24e", 0.2627, 0, 0]], "relaxed_in": "r²SCAN+U (U = 2.3 eV on Co and 3 eV on W)", "starting_structure": "a measured one from the Crystallography Open Database"}, "values": {"band_gap_eV": 2.36, "gap_type": "indirect", "least_direct_gap_eV": 2.64, "numerical_error_eV": 0.19, "band_gap_with_spin_orbit_eV": 2.33, "band_gap_in_r²SCAN_eV": 1.19, "quasiparticle_weight_at_valence_top": 0.64, "quasiparticle_weight_at_conduction_bottom": 0.67}, "measured": ["Measured: band gap 2.46 eV (powder, diffuse reflectance).", "Measured: optical gap 2.32 eV (powder, surface photovoltage at room temperature)."], "ground_state": {"method": "r²SCAN+U", "program": "our DFT code", "energy_above_hull_meV_per_atom": 0, "band_gap_eV": 2.71, "band_gap_with_spin_orbit_eV": 2.7, "magnetic_order": "antiferromagnetic"}, "notes_on_the_results": {"notes": ["By their charge within the atoms' spheres, the states at the top are 76% Co d and 15% O p, and those at the bottom 63% Co d and 13% W d. In these runs r²SCAN's own gap is 1.19 eV. The electrons' permittivity ε∞, in the RPA on r²SCAN's orbitals, is 5.0 on the finest mesh. The quasiparticles' weights Z are 0.64 at the top and 0.67 at the bottom.", "Convergence: meshes of 3, 8 and 15 k-points, with the screening and the empty bands cut off at 100 eV, put the two edge states 2.66 eV apart. Extrapolating the mesh changes that by +0.04 eV, and extrapolating the basis by −0.34 eV. These steps are numerical, and only their sum is G₀W₀'s gap. The basis's effect was found on a coarse mesh, in the chemical cell with parallel spins, with cutoffs of up to 400 eV, and carried to these states by a fit on their orbitals. The gap's numerical error is about ±0.19 eV, mostly from the basis.", "With spin–orbit coupling and the spins along c, the gap is 2.33 eV. The shifts are those of like states in self-consistent r²SCAN+U, at the edges' k-points and others near them in energy. That run has a U of 4 eV, starts from the collinear filling of the d orbitals, and tries no other."]}, "run_times": {"this_property": ["Our DFT code, r²SCAN+U single point with band energies (20 atoms, 200 k-points, bands at 5 k-points, spin-polarised): 34 s on 16 vCPUs (Intel Xeon)."]}}